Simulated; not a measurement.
{"formula": "Sc4MgCu3", "space_group": "Pmmm", "property": "relaxed structure and formation energy", "method": {"name": "r²SCAN", "program": "dft", "known_error": "On alloys and other crystals with few anions or none in our tests, it missed measured formation enthalpies by 0.05 eV per atom and volumes by 1.5% on average. Its competing phases and elements may have used any of our builds. Put on one zero, their energies agreed within 0.13 meV per atom in nine of ten, but about one magnetic run in fifty ended in another state."}, "notes": ["A learned potential took the relaxation's first steps, and DFT finished it. No distortion of lower symmetry was looked for, except any that an order of spins or orbitals brings, so the crystal may be unstable against one.", "The hull is built from a list of measured and predicted phases of these elements, in the same method. Most of those were relaxed by a learned potential and then loosely by DFT, which in a few left the potential's cell as it was.", "In our tests the cohesive energies of 22 transition metals missed by 0.4 eV per atom on average, and a compound carries its elements' errors in proportion.", "The states at the Fermi level are averaged over about 0.1 eV.", "A label such as Sc1 counts that element's sites, in the structure's order.", "The formation energy is relative to hcp Sc (ferromagnetic in r²SCAN, unlike the real metal; the moments lower that metal by about 40 meV per Sc atom), hcp Mg and fcc Cu.", "Our list of phases has no other structure of this formula, so none was compared."], "values": {"formation_energy_eV_per_atom": -0.163, "energy_above_hull_meV_per_atom": 55, "cohesive_energy_eV_per_atom": 3.85, "band_gap_eV": 0.0, "states_at_fermi_level_per_eV_per_atom": 0.73, "unenhanced_sommerfeld_coefficient_mJ_per_K2_per_mol_of_atoms": 1.73, "density_g_per_cm3": 4.48, "volume_Å3_per_atom": 18.3, "magnetic_order": "none", "dimensions_of_bonding": 3, "is_polar": false, "nearest_neighbours_Å": {"Sc–Cu": 2.73, "Sc–Mg": 2.89}, "neighbours": {"Sc1": "4 Cu at 2.80 Å, 4 Mg at 2.89 Å and 6 Sc (2 at 3.34 and 4 at 3.43 Å)", "Sc2": "8 Cu (4 at 2.89 and 4 at 2.93 Å) and 6 Sc (4 at 3.19 and 2 at 3.34 Å)", "Sc3": "6 Cu (2 at 2.73 and 4 at 2.90 Å), 2 Mg at 3.01 Å and 6 Sc (2 at 3.19, 2 at 3.34 and 2 at 3.43 Å)", "Mg": "8 Sc (4 at 2.89 and 4 at 3.01 Å), 4 Cu at 3.25 Å and 2 Mg at 3.34 Å", "Cu1": "8 Sc (4 at 2.73 and 4 at 2.89 Å) [cube]", "Cu2": "8 Sc (2 at 2.80, 4 at 2.90 and 2 at 2.93 Å), 2 Mg at 3.25 Å and 4 Cu (2 at 3.34 and 2 at 3.37 Å)"}, "lowest_mixture_of_other_formulas": [{"formula": "Sc2MgCu2", "space_group": "P4/mbm", "share_of_atoms": 0.625, "formation_energy_eV_per_atom": -0.224, "structure_is_by_analogy": true}, {"formula": "Sc2Cu", "space_group": "Pnma", "share_of_atoms": 0.375, "formation_energy_eV_per_atom": -0.205, "structure_is_by_analogy": true}], "energy_above_that_mixture_meV_per_atom": 55}, "structure": {"cell": {"a": 3.337, "b": 4.708, "c": 9.314}, "sites": [["Sc", "1a", 0, 0, 0], ["Sc", "1c", 0, 0, 0.5], ["Sc", "2r", 0, 0.5, 0.2683], ["Mg", "1f", 0.5, 0.5, 0], ["Cu", "1h", 0.5, 0.5, 0.5], ["Cu", "2s", 0.5, 0, 0.2413]], "relaxed_in": "r²SCAN", "before_relaxation": {"source": "a calculated one from the Alexandria database", "space_group": "Pmmm", "cell": {"a": 3.337, "b": 4.738, "c": 9.398}, "sites": [["Sc", "1a", 0, 0, 0], ["Sc", "1c", 0, 0, 0.5], ["Sc", "2r", 0, 0.5, 0.2667], ["Mg", "1f", 0.5, 0.5, 0], ["Cu", "1h", 0.5, 0.5, 0.5], ["Cu", "2s", 0.5, 0, 0.2421]]}}, "notes_on_the_results": {"notes": ["No lower state came from starting with parallel or opposed spins."]}, "run_times": {"relaxation_and_ground_state": ["The learned potential PET-MAD, first guess at the structure, which DFT may not use (8 atoms): 15 s on 4 vCPUs (AMD EPYC).", "r²SCAN single point, 10 runs (8 atoms): from 9 s (216 k-points, light settings) to 24 s (216 k-points, spin-polarised, light settings) on 4 vCPUs (AMD EPYC), summing to 2.5 min.", "r²SCAN single point, 4 runs (16 atoms, spin-polarised, light settings): from 13 s (120 k-points) to 16 s (112 k-points) on 16 vCPUs (AMD EPYC), summing to 57 s.", "r²SCAN relaxation (8 atoms, 252 k-points, 4 steps): 8 s on 16 vCPUs (AMD EPYC).", "r²SCAN single point with band energies (8 atoms, 288 k-points, bands at 269 k-points): 10 s on 16 vCPUs (AMD EPYC).", "Together these used 31 vCPU-minutes."]}}